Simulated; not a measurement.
{"material": "amorphous Mg₀.₅Zr₀.₅O₀.₉₁N₀.₃₉ on GaN", "family": "amorphous insulators on GaN and silicon carbide", "design": {"channel": "GaN", "host": "Zr", "guest": "Mg", "share": 0.5, "nitrogen": 0.3}, "what": "one cell of amorphous Mg₀.₅Zr₀.₅O₀.₉₁N₀.₃₉", "formula": "Mg25Zr25N20O45", "method": "Quenched from the melt with the learned potential PET-MAD, which also gave the vibrations, and relaxed with its cell in r²SCAN (our DFT code). The gap with vibrations is from one snapshot, so its difference from the gap at rest is noisy. A gap is at Γ. It passes over one filled level for every 20 anions, and up to as many empty ones that are spread over fewer than ten atoms. The optical permittivity is from r²SCAN in VASP.", "check_against_measurements": {"summary": "Barriers for holes were compared with 18 photoemission values from three groups, mostly of simple oxides on GaN. A change of insulator within one group's values was 0.63 eV off, against 1.03 eV for predicting no change, but among the metal oxides alone it was hardly better than predicting no change. Barriers for electrons failed the same check (1.6 eV off, no better than no change), and oxynitrides, the interface's own dipole and the other properties are unchecked.", "properties": {"barrier for holes": {"bar": "missed, with an error in a change of 0.63 eV, where 0.5 was allowed and predicting no change gives 1.03", "least_change_taken_as_resolved": "0.65 eV"}}, "failed": {"barrier for electrons": "an error in a change of 1.63 eV, against a bar of 0.50 and 1.60 for predicting no change"}}, "known_limit": "Against 12 measured cases on GaN and SiC, ten of this method's conduction edges were within about 0.8 eV, as often high as low. MgO's was about 3 eV too low, and that of an oxide of Al and Ti 1.5 eV too high. So a change in the barrier for electrons between insulators was no better than predicting none.", "caveats": ["By our own rule, a cell is partly crystallised if its cations' strongest Bragg peak is over half a perfect crystal's. Glassy ones have 0.15 to 0.4 of it, and some lie between.", "The hybrid's gaps of these glasses can miss those of real films by about 2 eV either way. Silica's is 9.9 eV against a measured 8.9 (Afanas'ev and Stesmans, 2000), and MgO's barriers on GaN are 2.3 eV for holes and 0.1 for electrons, against a measured 1.2 and 2.8 (Supardan and colleagues, 2019)."], "quench_ps": 14.4, "partly_crystallised": false, "density_g_cm3": 4.315, "optical_permittivity_zz": 4.586, "gap_ev": {"r2scan": 2.98, "hse06": 3.769, "dielectric_dependent_pbe0": 4.255, "dielectric_dependent_pbe0_with_vibrations": 3.718}, "cations": {"Mg": {"anions_around": 4.72, "median_bond_angstrom": 2.066}, "Zr": {"anions_around": 5.84, "median_bond_angstrom": 2.156}}, "largest_force_left_ev_angstrom": 0.051, "structure_from_learned_potential": {"lattice_angstrom": [[11.451, 0.0, 0.0], [0.0, 11.451, 0.0], [0.0, 0.0, 11.451]], "sites_fractional": [["Mg", 0.3174, 0.6786, 0.7649], ["O", 0.9515, 0.797, 0.2635], ["O", 0.9709, 0.1494, 0.4924], ["O", 0.1669, 0.2609, 0.6258], ["N", 0.7359, 0.7684, 0.8355], ["O", 0.9982, 0.9408, 0.9895], ["Mg", 0.9394, 0.2913, 0.9009], ["Mg", 0.2359, 0.2706, 0.4586], ["N", 0.0129, 0.4029, 0.4833], ["Zr", 0.4494, 0.1341, 0.4525], ["N", 0.7762, 0.2924, 0.9881], ["O", 0.8091, 0.0044, 0.8797], ["Zr", 0.0824, 0.4881, 0.1315], ["Zr", 0.1204, 0.2035, 0.1416], ["Zr", 0.6852, 0.8506, 0.1387], ["O", 0.6148, 0.3338, 0.7649], ["O", 0.6838, 0.9088, 0.3151], ["Zr", 0.9912, 0.0432, 0.8408], ["Zr", 0.4713, 0.2031, 0.7663], ["O", 0.3978, 0.9438, 0.0342], ["Mg", 0.7408, 0.2269, 0.7043], ["Mg", 0.1996, 0.6092, 0.579], ["N", 0.4036, 0.2275, 0.6036], ["O", 0.9154, 0.6269, 0.8515], ["Mg", 0.7425, 0.835, 0.4583], ["Mg", 0.2791, 0.384, 0.6743], ["O", 0.2443, 0.8112, 0.8553], ["N", 0.5157, 0.8688, 0.774], ["O", 0.3814, 0.2837, 0.3516], ["N", 0.2874, 0.7791, 0.613], ["O", 0.2992, 0.1744, 0.1069], ["N", 0.6401, 0.5412, 0.8697], ["Zr", 0.8763, 0.52, 0.5011], ["O", 0.1812, 0.8145, 0.1243], ["Mg", 0.4219, 0.4272, 0.4355], ["Zr", 0.5554, 0.7116, 0.8666], ["O", 0.5846, 0.7557, 0.4752], ["N", 0.7977, 0.892, 0.6169], ["O", 0.3886, 0.6278, 0.9097], ["Mg", 0.3668, 0.9328, 0.8661], ["Mg", 0.3434, 0.847, 0.1606], ["O", 0.2175, 0.5428, 0.7408], ["Zr", 0.6267, 0.5955, 0.404], ["N", 0.7736, 0.4788, 0.3436], ["N", 0.7607, 0.5805, 0.6303], ["N", 0.4403, 0.9544, 0.5147], ["Zr", 0.8127, 0.3676, 0.1506], ["Mg", 0.2477, 0.1134, 0.652], ["O", 0.1002, 0.0249, 0.7021], ["O", 0.248, 0.0784, 0.4702], ["Mg", 0.7055, 0.1212, 0.9706], ["Mg", 0.9579, 0.9928, 0.5753], ["Zr", 0.9969, 0.2895, 0.6228], ["Zr", 0.8505, 0.6416, 0.2467], ["O", 0.9026, 0.1782, 0.7562], ["Mg", 0.9656, 0.2773, 0.3566], ["N", 0.0761, 0.9059, 0.4643], ["O", 0.6713, 0.4801, 0.0942], ["Zr", 0.7778, 0.6142, 0.9611], ["Mg", 0.0613, 0.5415, 0.819], ["Mg", 0.3138, 0.6418, 0.2968], ["O", 0.1453, 0.5709, 0.9796], ["Mg", 0.0939, 0.0749, 0.3911], ["O", 0.8933, 0.5355, 0.0936], ["O", 0.0125, 0.6532, 0.5941], ["O", 0.1847, 0.6667, 0.4149], ["O", 0.3279, 0.0912, 0.8116], ["N", 0.4771, 0.5554, 0.3177], ["O", 0.0144, 0.5716, 0.2856], ["N", 0.6535, 0.0215, 0.1066], ["N", 0.8435, 0.6889, 0.4279], ["O", 0.479, 0.0492, 0.2745], ["N", 0.5884, 0.7345, 0.041], ["O", 0.3553, 0.8228, 0.3264], ["O", 0.7933, 0.2432, 0.2849], ["Zr", 0.8601, 0.726, 0.6938], ["Zr", 0.7008, 0.3144, 0.4336], ["N", 0.6246, 0.1626, 0.4411], ["Zr", 0.6062, 0.3672, 0.9562], ["Zr", 0.4725, 0.0855, 0.0967], ["Zr", 0.6183, 0.502, 0.6908], ["O", 0.065, 0.0477, 0.2168], ["O", 0.8007, 0.3314, 0.5769], ["Zr", 0.4708, 0.8075, 0.6098], ["Zr", 0.692, 0.9379, 0.7555], ["O", 0.3628, 0.6769, 0.1334], ["O", 0.2261, 0.4856, 0.2416], ["O", 0.6699, 0.6786, 0.2437], ["O", 0.2027, 0.3604, 0.0508], ["O", 0.4928, 0.6317, 0.6913], ["O", 0.6307, 0.105, 0.745], ["O", 0.0748, 0.1695, 0.9479], ["O", 0.9783, 0.8531, 0.7769], ["Mg", 0.1379, 0.491, 0.3883], ["Mg", 0.5145, 0.8929, 0.364], ["O", 0.1339, 0.2368, 0.3182], ["N", 0.5319, 0.2017, 0.9669], ["Zr", 0.0239, 0.7437, 0.4248], ["N", 0.3544, 0.3407, 0.8356], ["Mg", 0.6737, 0.083, 0.2841], ["O", 0.8347, 0.7664, 0.0749], ["Mg", 0.3369, 0.3491, 0.1928], ["Mg", 0.1431, 0.853, 0.7243], ["Zr", 0.0368, 0.8927, 0.147], ["Mg", 0.2607, 0.2079, 0.928], ["N", 0.9913, 0.3316, 0.1545], ["O", 0.5798, 0.4419, 0.5083], ["O", 0.2683, 0.4545, 0.5082], ["O", 0.4432, 0.4366, 0.0662], ["Mg", 0.8786, 0.841, 0.9216], ["Zr", 0.5206, 0.5915, 0.1429], ["O", 0.0006, 0.3892, 0.7766], ["Zr", 0.2665, 0.8914, 0.4662], ["Mg", 0.2462, 0.7152, 0.9978], ["Zr", 0.311, 0.468, 0.9426]]}, "structure_after_r2scan": {"lattice_angstrom": [[11.479, 0.043, 0.196], [0.043, 11.535, -0.054], [0.196, -0.054, 11.306]], "sites_fractional": [["Mg", 0.3195, 0.6736, 0.7602], ["O", 0.9677, 0.7853, 0.2379], ["O", 0.9737, 0.1479, 0.4954], ["O", 0.1642, 0.2612, 0.6297], ["N", 0.7347, 0.7663, 0.8412], ["O", 0.0061, 0.9299, 0.9894], ["Mg", 0.94, 0.2856, 0.9053], ["Mg", 0.2395, 0.2694, 0.4611], ["N", 0.007, 0.4014, 0.4841], ["Zr", 0.4523, 0.1345, 0.4556], ["N", 0.7749, 0.2926, 0.9896], ["O", 0.8162, 0.9977, 0.8835], ["Zr", 0.0788, 0.4857, 0.1333], ["Zr", 0.1198, 0.2087, 0.1452], ["Zr", 0.6771, 0.8547, 0.1335], ["O", 0.6133, 0.337, 0.7662], ["O", 0.6848, 0.9107, 0.3112], ["Zr", 0.993, 0.0403, 0.8436], ["Zr", 0.4687, 0.2092, 0.7698], ["O", 0.3976, 0.9561, 0.0332], ["Mg", 0.7416, 0.2251, 0.7103], ["Mg", 0.1949, 0.6116, 0.5744], ["N", 0.4014, 0.2309, 0.6075], ["O", 0.9186, 0.6224, 0.8406], ["Mg", 0.7417, 0.8394, 0.4569], ["Mg", 0.2751, 0.3858, 0.6765], ["O", 0.2494, 0.8112, 0.8544], ["N", 0.5175, 0.8697, 0.7773], ["O", 0.3896, 0.2839, 0.3537], ["N", 0.2868, 0.7782, 0.6072], ["O", 0.299, 0.1854, 0.1119], ["N", 0.6357, 0.5461, 0.8743], ["Zr", 0.8772, 0.5241, 0.4888], ["O", 0.2047, 0.83, 0.122], ["Mg", 0.4224, 0.4283, 0.4383], ["Zr", 0.5515, 0.7168, 0.8749], ["O", 0.5862, 0.7602, 0.4754], ["N", 0.8, 0.8911, 0.6185], ["O", 0.3868, 0.6262, 0.9064], ["Mg", 0.364, 0.9385, 0.8678], ["Mg", 0.3755, 0.8285, 0.1445], ["O", 0.2127, 0.5469, 0.7339], ["Zr", 0.6264, 0.5976, 0.4041], ["N", 0.7686, 0.4777, 0.3423], ["N", 0.7599, 0.5829, 0.6229], ["N", 0.4378, 0.9561, 0.5173], ["Zr", 0.8093, 0.368, 0.1559], ["Mg", 0.2478, 0.1146, 0.6543], ["O", 0.1039, 0.0176, 0.7012], ["O", 0.2503, 0.0793, 0.471], ["Mg", 0.7019, 0.1228, 0.9617], ["Mg", 0.9637, 0.9902, 0.5731], ["Zr", 0.9944, 0.2905, 0.6256], ["Zr", 0.8477, 0.6475, 0.2364], ["O", 0.904, 0.1746, 0.7593], ["Mg", 0.9643, 0.2733, 0.3584], ["N", 0.0798, 0.9043, 0.4462], ["O", 0.6708, 0.4824, 0.096], ["Zr", 0.7848, 0.6069, 0.9522], ["Mg", 0.0648, 0.5353, 0.8239], ["Mg", 0.3118, 0.6368, 0.2958], ["O", 0.1438, 0.5725, 0.9824], ["Mg", 0.1002, 0.0781, 0.3902], ["O", 0.8951, 0.5328, 0.0894], ["O", 0.0082, 0.654, 0.5794], ["O", 0.1833, 0.6617, 0.4089], ["O", 0.3267, 0.0967, 0.8145], ["N", 0.4757, 0.5575, 0.3215], ["O", 0.0075, 0.5668, 0.2922], ["N", 0.6508, 0.0234, 0.1008], ["N", 0.8424, 0.6973, 0.4161], ["O", 0.4836, 0.0528, 0.2796], ["N", 0.5513, 0.7564, 0.0567], ["O", 0.3656, 0.8203, 0.3204], ["O", 0.7857, 0.2415, 0.2857], ["Zr", 0.8628, 0.7258, 0.6887], ["Zr", 0.6967, 0.3128, 0.4409], ["N", 0.6267, 0.1593, 0.4511], ["Zr", 0.6075, 0.3671, 0.9593], ["Zr", 0.4705, 0.0907, 0.1004], ["Zr", 0.6183, 0.5056, 0.6926], ["O", 0.0567, 0.0591, 0.2185], ["O", 0.7975, 0.3268, 0.5808], ["Zr", 0.47, 0.8122, 0.6121], ["Zr", 0.6944, 0.9361, 0.762], ["O", 0.3515, 0.6555, 0.1299], ["O", 0.2229, 0.4755, 0.2381], ["O", 0.6671, 0.6771, 0.2409], ["O", 0.19, 0.3589, 0.0393], ["O", 0.494, 0.6366, 0.6912], ["O", 0.6361, 0.1055, 0.767], ["O", 0.0724, 0.1648, 0.9503], ["O", 0.9807, 0.8437, 0.7718], ["Mg", 0.1364, 0.4831, 0.3888], ["Mg", 0.5165, 0.8946, 0.364], ["O", 0.1387, 0.2409, 0.3222], ["N", 0.5298, 0.2083, 0.9725], ["Zr", 0.0251, 0.7418, 0.4095], ["N", 0.3534, 0.3469, 0.8374], ["Mg", 0.6733, 0.0847, 0.2835], ["O", 0.8188, 0.7538, 0.0685], ["Mg", 0.3394, 0.3441, 0.1985], ["Mg", 0.1479, 0.8488, 0.7269], ["Zr", 0.0576, 0.9018, 0.1479], ["Mg", 0.2554, 0.2163, 0.9288], ["N", 0.9867, 0.332, 0.1648], ["O", 0.5764, 0.4439, 0.5119], ["O", 0.2649, 0.4517, 0.5066], ["O", 0.4444, 0.4327, 0.0716], ["Mg", 0.8829, 0.8362, 0.9234], ["Zr", 0.5201, 0.59, 0.1462], ["O", 0.9989, 0.3867, 0.7822], ["Zr", 0.2695, 0.8903, 0.4607], ["Mg", 0.2424, 0.7143, 0.9971], ["Zr", 0.3147, 0.4707, 0.9541]]}, "run_times": ["r²SCAN and HSE06 on the channel's crystal in our DFT code (4 atoms): 11 s on 16 vCPUs (Intel Xeon).", "melt, quench and vibrations of the glass with PET-MAD, 6 runs (115 atoms): 2,137 to 2,238 s each on 4 vCPUs (AMD EPYC).", "r²SCAN relaxation of the glass in our DFT code, 6 runs (115 atoms): 210 to 1,038 s each on 16 vCPUs (AMD EPYC, Intel Xeon).", "levels of the glass in our DFT code, once with HSE06 and twice with dielectric-dependent PBE0, 6 runs (115 atoms): 276 to 487 s each on 16 vCPUs (AMD EPYC, Intel Xeon).", "melt and quench of the insulator on the channel with PET-MAD, 10 runs (296 atoms): 733 to 1,721 s each on 16 vCPUs (AMD EPYC, Intel Xeon).", "r²SCAN relaxation of the stack in our DFT code, 10 runs (386 atoms): 341 to 924 s each on 16 vCPUs (AMD EPYC, Intel Xeon)."]}